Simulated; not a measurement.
{"formula": "Hf2Ag", "space_group": "I4/mmm", "property": "dilute substitutional solute", "of": {"solute": "V"}, "method": {"name": "r²SCAN supercell, relaxed in a fixed cell and corrected for its strain", "program": "dft", "known_error": "In pure non-magnetic metals, plain r²SCAN missed 22 measured heats of solution by 0.13 eV on average and up to 0.5, 32 changes of volume by 0.6 Å³ and up to 3.8, with transition metals' the worst, and 18 bindings with a vacancy by 0.07 eV and up to 0.2, and all three heats at saturation were 0.3 to 0.7 eV too high; no compound was checked."}, "notes": ["One atom of V took the place of one of Ag or Hf in a supercell of 54 atoms that repeats every 9.6 Å, and the atoms were relaxed in the fixed cell. Each of two unlike sites was calculated.", "The values leave out spin–orbit coupling."], "structure": {"cell": {"a": 3.206, "c": 11.943}, "sites": [["Hf", "4e", 0, 0, 0.3353], ["Ag", "2a", 0, 0, 0]], "relaxed_in": "r²SCAN", "starting_structure": "a calculated one from the Materials Project"}, "values": {"replaces": "Ag", "heat_of_solution_from_its_element_eV": 0.49, "chemical_potential_of_the_replaced_atom_for_that_heat_from_its_element_eV": -0.32, "heat_of_solution_at_saturation_eV": 0.49, "change_of_volume_Å3_per_solute_atom": -0.6, "solute_moment_μB": 2.6}, "ground_state": {"method": "r²SCAN", "program": "dft", "energy_above_hull_meV_per_atom": 0, "magnetic_order": "none"}, "notes_on_the_results": {"notes": ["Its heat of solution on Ag is 0.49 eV, counted from bcc V (space group Im-3m). That is for the growth of the host that favours the solute most, with a chemical potential, counted from the element at 0 K, of −0.32 eV for Ag, in equilibrium with elemental Hf. The heat would be 0.99 eV on Hf, in the growth that favours each. So those differences needn't be site preferences. The V prefers the site of Ag to that of Hf by 0.60 eV where the host is grown poorest in Ag, and the site of Ag to that of Hf by 0.31 eV where it is poorest in Hf. None of the compounds of V that were calculated would form first in that growth, so the heat at saturation is the same. The higher the heat at saturation, the less dissolves.", "With the V on Ag, relaxing moves the nearest atoms: 8 Hf by 0.02 Å inwards; 4 Ag by under 0.01 Å. The V stays on the site, and as nearest neighbours has 8 Hf at 2.98 Å and 4 Ag at 3.20 Å. By the cell's stress and the host's bulk modulus, each atom of V would shrink the crystal by 0.6 Å³, or 3% of a mean atom's volume. The V has a moment of 2.64 μB. A real solute's may fluctuate or be screened, which this calculation can't show, and its size and heat depend on it. The cell has a net moment of 3.77 μB, along the solute's.", "On Hf the V would change the volume by −5.9 Å³, has a moment of 1.99 μB, and has 8 Hf at 2.90 to 3.20 Å and 4 Ag at 3.04 Å.", "No site between the atoms was calculated. Each cell was relaxed again after the V had been pushed 0.3 Å off its place, so that no symmetry could hold it. That gained no more than 0.02 eV. A lower form may still have been missed. Zero-point motion and the entropy of vibrations are left out."]}, "run_times": {"this_property": ["Choice of a supercell: 3 s on 16 vCPUs (AMD EPYC).", "r²SCAN single point, 3 runs (3 atoms, 2,700 k-points): 12 to 16 s each on 4 vCPUs, summing to 41 s.", "r²SCAN single point, 4 runs (54 atoms, spin-polarised): from 48 s (3×3×3 k-mesh) to 8.9 min (150 k-points) on 16 vCPUs, summing to 15 min.", "r²SCAN relaxation in a fixed cell, 8 runs (54 atoms, 3×3×3 k-mesh): from 30 s (3 steps) to 9.1 min (spin-polarised, 6 steps) on 16 vCPUs, summing to 23 min.", "Together these used 10 vCPU-hours.", "Its runs, timed or not, include those on the perfect crystal, but not any shared ones behind its elements' energies and its competing phases."]}}